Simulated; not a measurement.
{"material": "amorphous SiO₂/largely crystalline HfO₂ with an oxide layer of 50% Al and 50% B", "family": "dipole layers between amorphous silica and largely crystalline hafnia", "design": {"dopant": "Al", "codopant": "B", "share": 50}, "added_cations_1e14_per_cm2": {"Al": 3.63, "B": 3.63}, "method": "Learned potentials made this structure. NEP89 quenched the two films, and PET-MAD relaxed them, and then, with every mass set to 25 u, melted the middle of the stack at 5000 K, held it at 3200 K for 4.5 ps, cooled it to 1400 K in 9 ps and then to 100 K, and relaxed it. r²SCAN at 500 eV (PAW, Γ point, dipole correction) then relaxed it for up to 12 steps, towards 0.12 eV/Å. Atoms tagged 0 stayed where the potentials put them, and those tagged 2 moved as one body. The undoped stacks' and crystalline oxides' values were calculated beforehand in the DFT code, with the same PAW files. A threshold shift is the vacuum step of a blank, which is the same stack with a layer of HfO₂, less this stack's.", "check_against_measurements": "This method missed its check: for six elements, differences between mean shifts were 0.32 V off, where 0.25 was allowed and predicting no change gives 0.44. That supports a large change's direction, and not its size. The other quantities are unchecked. Measured with Al alone, in other stacks: +40 mV for each 10¹⁴/cm² (Suarez-Segovia et al., IEEE Electron Device Letters), and +0.12 V for 0.56 nm of its oxide (Zheng et al., IEEE Transactions on Electron Devices, 2022). No measured shift was compared for B.", "limits": "There is no silicon channel, gate metal or fixed charge, and the layer was put at the interface by hand. The potentials have no explicit long-range electrostatics. PET-MAD's energies favour large dipoles more than r²SCAN's do, so it probably exaggerates differences between layers. The slab's free faces can set its gap. The melt's height is fixed by an assumed volume for each oxide, which the added thickness mostly repeats.", "note": "This is one small glass. Its step scatters from glass to glass by 0.6 to 1.2 V, depending on the layer, so only the mean of many is a prediction. A state's shares are as the DFT code divides it among the atoms, and another division would give other shares.", "zero_of_the_shifts": "The blank only adds HfO₂ to HfO₂, which should shift nothing, yet its vacuum step lies 0.26 ± 0.05 V from that of the stack with no layer, for an unknown cause. So the zero of these shifts is unsure by about that much, and those from the blank were mostly more negative than the measured ones.", "threshold_shift_of_all_cells_V": {"mean": 0.003, "standard_error": 0.094, "cells": 128, "mean_from_the_stack_with_no_layer": 0.268}, "r2SCAN": {"vacuum_step_hafnia_less_silica_eV": -2.718, "slab_gap_eV": 3.455, "highest_filled_state_shares": {"O": 0.95, "Si": 0.03, "Hf": 0.0, "B": 0.0, "Al": 0.01}, "lowest_empty_state_shares": {"O": 0.39, "Si": 0.0, "Hf": 0.61, "B": 0.0, "Al": 0.0}, "threshold_shift_V": 1.97, "largest_force_left_eV_per_angstrom": 0.07, "dopants": {"Al": {"effective_coordination_number": 3.86, "oxygen_bond_angstrom": 1.755, "share_of_its_oxygens_on_Si": 0.14, "share_of_its_oxygens_on_Hf": 0.71}, "B": {"effective_coordination_number": 2.96, "oxygen_bond_angstrom": 1.374, "share_of_its_oxygens_on_Si": 0.0, "share_of_its_oxygens_on_Hf": 0.83}}, "Si_O_Si_bridges": 47, "oxygens_on_one_Si": 2, "O_O_bonds": 0}, "structure_from_the_learned_potentials": {"cell_angstrom": [10.5, 10.5, 28.0], "elements": "O Si Si O Si Si O O O O O O O O Si Si O Si O O Si O Si O O O O O O O O O Si Si Si Si O Si O O O O O O O O O Si Si Si O O Si O Si Si Si O O Si O Si O O O O O O O O Si O O O O Hf O Hf Hf O O Hf O O Hf O O O O O O O O O Hf O O O O Hf Hf O Hf Hf Hf O O Hf O Hf O O Hf Hf Hf O Hf O Hf Hf O Hf O O O O O O O O O O O O Hf O O Hf O O Hf Hf O O B O O O Al Al B O Al B O O O Al O O B O O O", "tags": "00111101010010011110101010000111100000111001111110000100010111100000100121211221211121122222111212121221122221222221121211111112212111122221121211111111111111111111", "positions_angstrom": [[3.792, 8.636, 7.387], [7.759, 6.128, 5.654], [9.823, 1.114, 9.153], [6.191, 9.789, 12.532], [0.15, 8.648, 8.709], [2.209, 9.385, 10.783], [2.529, 9.743, 5.458], [4.026, 4.692, 9.418], [0.84, 8.974, 7.262], [9.708, 7.338, 8.715], [9.82, 1.981, 7.79], [0.315, 0.647, 5.77], [1.244, 8.42, 9.894], [5.934, 2.507, 5.364], [5.158, 8.145, 8.129], [5.954, 0.625, 11.736], [8.304, 3.662, 11.462], [3.202, 1.079, 8.822], [7.13, 1.601, 12.306], [5.305, 6.587, 7.746], [0.794, 1.289, 11.656], [7.894, 6.068, 7.265], [4.568, 4.97, 10.902], [7.062, 10.428, 5.318], [6.56, 3.049, 9.423], [6.581, 5.103, 5.206], [7.075, 1.338, 7.516], [5.059, 8.904, 5.081], [7.426, 7.683, 5.245], [5.091, 8.195, 9.753], [3.346, 8.708, 11.695], [6.062, 0.578, 10.09], [7.374, 4.209, 10.243], [0.003, 4.905, 5.793], [1.467, 10.311, 6.543], [2.9, 5.617, 5.587], [6.392, 8.9, 7.386], [5.436, 4.038, 5.672], [4.099, 3.787, 11.883], [3.768, 6.313, 11.21], [8.576, 1.454, 10.113], [0.161, 3.307, 5.64], [8.515, 2.015, 5.467], [6.187, 5.143, 10.82], [1.234, 10.235, 11.78], [0.6, 1.564, 10.056], [3.155, 2.265, 9.932], [8.494, 2.073, 11.623], [6.103, 1.597, 8.805], [7.073, 1.446, 5.898], [10.377, 5.223, 7.392], [4.625, 1.343, 8.095], [3.629, 8.592, 5.752], [8.524, 5.013, 9.43], [6.535, 8.962, 5.747], [9.963, 1.967, 6.17], [4.356, 5.309, 8.011], [1.987, 2.2, 12.249], [9.2, 5.596, 5.072], [3.44, 2.357, 11.531], [3.051, 10.256, 9.721], [4.566, 7.717, 11.26], [9.79, 10.006, 8.973], [1.372, 5.433, 5.119], [4.016, 4.548, 5.0], [2.956, 5.472, 7.213], [5.168, 4.098, 7.287], [2.117, 0.875, 7.617], [9.874, 1.635, 12.384], [3.246, 7.139, 5.18], [9.157, 5.873, 8.245], [5.685, 7.349, 12.332], [4.264, 7.496, 23.0], [4.23, 3.824, 19.3], [0.767, 10.31, 22.955], [5.864, 10.31, 18.869], [4.306, 9.061, 19.431], [0.766, 3.69, 21.465], [4.267, 8.942, 21.478], [5.416, 9.381, 17.154], [6.018, 5.105, 20.983], [2.55, 4.976, 18.754], [6.207, 6.58, 16.972], [1.699, 0.838, 17.448], [4.265, 3.689, 21.467], [2.615, 8.628, 17.298], [4.101, 1.041, 18.88], [6.018, 10.355, 20.993], [0.765, 5.056, 22.94], [7.764, 10.309, 22.954], [7.768, 5.057, 22.94], [2.516, 5.104, 20.984], [7.84, 3.847, 19.304], [9.223, 9.818, 14.669], [2.641, 10.077, 18.83], [7.763, 2.252, 22.996], [1.547, 4.154, 14.633], [7.763, 7.496, 22.998], [6.005, 4.089, 17.367], [6.015, 6.352, 22.57], [0.764, 7.796, 17.006], [4.264, 2.25, 22.998], [0.766, 8.944, 21.48], [10.224, 0.652, 15.77], [7.921, 2.905, 17.453], [2.517, 2.575, 21.183], [9.516, 7.829, 21.188], [7.766, 8.943, 21.479], [9.515, 10.356, 20.998], [6.055, 5.546, 18.824], [6.015, 7.829, 21.187], [2.515, 10.356, 20.996], [9.515, 6.35, 22.57], [9.514, 1.108, 22.579], [2.515, 6.351, 22.57], [0.796, 9.434, 19.405], [9.363, 5.443, 18.951], [0.766, 2.252, 22.994], [9.528, 10.292, 18.848], [6.015, 1.104, 22.577], [10.089, 9.5, 17.126], [8.538, 5.771, 15.204], [0.022, 6.985, 18.552], [1.563, 0.141, 15.22], [0.729, 4.253, 19.276], [2.926, 3.714, 17.134], [5.166, 2.925, 15.416], [9.515, 2.577, 21.184], [4.27, 10.308, 22.952], [4.137, 6.364, 18.508], [4.267, 5.055, 22.94], [7.521, 2.576, 15.543], [7.721, 6.5, 19.213], [6.411, 1.564, 17.954], [4.513, 7.465, 16.709], [9.516, 5.104, 20.982], [6.014, 2.576, 21.184], [7.764, 3.691, 21.465], [2.516, 7.83, 21.188], [1.831, 6.013, 16.909], [4.51, 2.534, 17.6], [2.516, 1.106, 22.578], [7.75, 9.526, 19.237], [0.766, 7.496, 22.999], [8.965, 8.506, 14.788], [6.837, 5.203, 14.589], [3.697, 0.787, 16.172], [9.838, 7.546, 15.422], [6.233, 8.4, 13.552], [5.602, 4.701, 15.641], [0.253, 3.744, 14.682], [10.398, 2.52, 15.196], [2.559, 4.844, 15.788], [2.331, 0.593, 16.24], [4.108, 5.672, 15.537], [4.471, 1.232, 12.064], [7.824, 7.857, 14.338], [5.0, 10.186, 15.606], [9.771, 4.636, 14.288], [9.304, 1.423, 17.686], [6.285, 2.074, 15.223], [6.144, 0.766, 14.968], [8.84, 4.805, 17.009], [4.972, 8.576, 14.866]]}, "structure_after_r2SCAN": {"cell_angstrom": [10.5, 10.5, 28.0], "elements": "O Si Si O Si Si O O O O O O O O Si Si O Si O O Si O Si O O O O O O O O O Si Si Si Si O Si O O O O O O O O O Si Si Si O O Si O Si Si Si O O Si O Si O O O O O O O O Si O O O O Hf O Hf Hf O O Hf O O Hf O O O O O O O O O Hf O O O O Hf Hf O Hf Hf Hf O O Hf O Hf O O Hf Hf Hf O Hf O Hf Hf O Hf O O O O O O O O O O O O Hf O O Hf O O Hf Hf O O B O O O Al Al B O Al B O O O Al O O B O O O", "tags": "00111101010010011110101010000111100000111001111110000100010111100000100121211221211121122222111212121221122221222221121211111112212111122221121211111111111111111111", "positions_angstrom": [[3.792, 8.636, 7.387], [7.759, 6.128, 5.654], [9.814, 1.124, 9.153], [6.159, 9.906, 12.458], [0.132, 8.662, 8.701], [2.174, 9.433, 10.786], [2.529, 9.743, 5.458], [4.042, 4.718, 9.428], [0.84, 8.974, 7.262], [9.702, 7.345, 8.711], [9.82, 1.981, 7.79], [0.315, 0.647, 5.77], [1.216, 8.466, 9.902], [5.934, 2.507, 5.364], [5.158, 8.145, 8.129], [5.933, 0.745, 11.69], [8.319, 3.716, 11.462], [3.195, 1.103, 8.814], [7.106, 1.705, 12.285], [5.305, 6.587, 7.746], [0.778, 1.336, 11.658], [7.894, 6.068, 7.265], [4.563, 5.018, 10.906], [7.062, 10.428, 5.318], [6.554, 3.097, 9.423], [6.581, 5.103, 5.206], [7.075, 1.338, 7.516], [5.059, 8.904, 5.081], [7.426, 7.683, 5.245], [5.075, 8.213, 9.758], [3.294, 8.738, 11.704], [6.066, 0.643, 10.067], [7.368, 4.254, 10.252], [0.003, 4.905, 5.793], [1.467, 10.311, 6.543], [2.9, 5.617, 5.587], [6.392, 8.9, 7.386], [5.436, 4.038, 5.672], [4.069, 3.844, 11.885], [3.747, 6.349, 11.212], [8.578, 1.484, 10.121], [0.161, 3.307, 5.64], [8.515, 2.015, 5.467], [6.184, 5.182, 10.86], [1.22, 10.286, 11.804], [0.589, 1.576, 10.058], [3.131, 2.319, 9.899], [8.491, 2.127, 11.614], [6.099, 1.648, 8.78], [7.073, 1.446, 5.898], [10.377, 5.223, 7.392], [4.625, 1.343, 8.095], [3.629, 8.592, 5.752], [8.515, 5.044, 9.441], [6.535, 8.962, 5.747], [9.963, 1.967, 6.17], [4.356, 5.309, 8.011], [1.962, 2.275, 12.229], [9.2, 5.596, 5.072], [3.404, 2.427, 11.495], [3.041, 10.304, 9.748], [4.521, 7.765, 11.256], [9.769, 10.02, 8.965], [1.372, 5.433, 5.119], [4.016, 4.548, 5.0], [2.956, 5.472, 7.213], [5.168, 4.098, 7.287], [2.117, 0.875, 7.617], [9.864, 1.695, 12.402], [3.246, 7.139, 5.18], [9.157, 5.873, 8.245], [5.595, 7.453, 12.396], [4.048, 8.093, 22.884], [4.034, 4.36, 19.18], [0.55, 10.908, 22.839], [5.652, 10.856, 18.736], [4.081, 9.632, 19.314], [0.55, 4.288, 21.349], [4.05, 9.539, 21.362], [5.214, 9.912, 17.039], [5.802, 5.703, 20.867], [2.36, 5.511, 18.628], [6.019, 7.17, 16.956], [1.476, 1.351, 17.259], [4.049, 4.287, 21.351], [2.415, 9.163, 17.193], [3.879, 1.591, 18.739], [5.802, 10.952, 20.877], [0.549, 5.653, 22.824], [7.547, 10.907, 22.838], [7.552, 5.654, 22.824], [2.3, 5.701, 20.868], [7.601, 4.4, 19.178], [9.028, 10.275, 14.578], [2.426, 10.638, 18.69], [7.547, 2.849, 22.88], [1.361, 4.664, 14.52], [7.547, 8.094, 22.882], [5.805, 4.627, 17.213], [5.799, 6.949, 22.454], [0.578, 8.331, 16.878], [4.048, 2.847, 22.882], [0.55, 9.541, 21.364], [10.023, 1.161, 15.634], [7.721, 3.432, 17.323], [2.3, 3.173, 21.066], [9.3, 8.426, 21.072], [7.549, 9.54, 21.362], [9.298, 10.953, 20.882], [5.878, 6.071, 18.707], [5.799, 8.426, 21.071], [2.299, 10.954, 20.879], [9.299, 6.948, 22.454], [9.298, 1.706, 22.463], [2.299, 6.949, 22.454], [0.588, 10.009, 19.293], [9.171, 5.991, 18.826], [0.549, 2.849, 22.878], [9.307, 10.815, 18.716], [5.799, 1.702, 22.46], [9.881, 10.017, 17.01], [8.379, 6.266, 15.089], [-0.185, 7.539, 18.427], [1.345, 0.613, 15.048], [0.526, 4.813, 19.178], [2.717, 4.232, 17.016], [4.966, 3.381, 15.292], [9.298, 3.174, 21.068], [4.053, 10.905, 22.836], [3.927, 6.888, 18.44], [4.05, 5.653, 22.824], [7.318, 3.025, 15.438], [7.539, 7.031, 19.13], [6.203, 2.108, 17.848], [4.309, 7.967, 16.641], [9.3, 5.701, 20.866], [5.798, 3.174, 21.067], [7.548, 4.288, 21.349], [2.3, 8.427, 21.072], [1.652, 6.542, 16.794], [4.306, 3.064, 17.467], [2.299, 1.704, 22.461], [7.529, 10.078, 19.136], [0.549, 8.094, 22.883], [8.814, 8.964, 14.709], [6.664, 5.7, 14.535], [3.492, 1.23, 16.015], [9.732, 8.03, 15.303], [6.062, 8.614, 13.54], [5.39, 5.14, 15.482], [0.068, 4.25, 14.561], [10.207, 3.036, 15.092], [2.367, 5.362, 15.67], [2.128, 1.072, 16.058], [3.938, 6.158, 15.462], [4.443, 1.313, 12.03], [7.673, 8.264, 14.335], [4.808, 10.633, 15.45], [9.586, 5.132, 14.152], [9.102, 1.949, 17.581], [6.085, 2.523, 15.094], [5.94, 1.224, 14.823], [8.661, 5.319, 16.9], [4.782, 8.982, 14.787]]}, "run_times": ["melt and quench of 2 cells with the learned potential PET-MAD, 64 runs (164 atoms): 2,103 to 6,297 s each on 4 vCPUs (AMD EPYC, Intel Xeon).", "r²SCAN relaxation, 128 runs (164 atoms): 118 to 925 s each on 16 vCPUs (AMD EPYC, Intel Xeon).", "HSE06 single point, 4 runs (164 atoms): 369 to 558 s each on 16 vCPUs (AMD EPYC)."]}